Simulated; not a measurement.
{"formula": "Li4SiSe4", "space_group": "Cmcm", "property": "spin–orbit splittings at the band edges", "method": {"name": "r²SCAN with spin–orbit coupling", "program": "dft", "known_error": "In our tests on 11 semiconductors with no atom heavier than tellurium, r²SCAN's split-off energies were typically 5% under the measured ones (in Carrier and Wei, arXiv:cond-mat/0403409), while its gaps are usually too narrow, and its spin splittings have had only one test against measurement (Sakano et al., arXiv:1205.3005)."}, "notes": ["The bands, and so the gap, were made self-consistent with spin–orbit coupling, with no atom moved.", "The crystal has an inversion, which with time reversal keeps every level twofold, so no band's spins are split.", "Coordinates of k are in the reciprocal axes of the conventional cell.", "The remaining notes are on the crystal's structure and ground state.", "The gap in r²SCAN is typically 20 to 30% too narrow, by our tests."], "caution": "Some of these results are doubtful; see the notes after them.", "structure": {"cell": {"a": 9.885, "b": 9.595, "c": 8.09}, "sites": [["Li", "8e", 0.1681, 0, 0], ["Li", "8g", 0.1547, 0.2681, 0.25], ["Si", "4c", 0, 0.6625, 0.25], ["Se", "8f", 0, 0.2029, 0.5165], ["Se", "8g", 0.193, 0.5346, 0.25]], "relaxed_in": "r²SCAN", "starting_structure": "a guess, made by putting other elements into a known structure and scaling its cell"}, "values": {"r²SCAN_gap_without_the_coupling_eV": 2.44, "r²SCAN_gap_with_the_coupling_eV": 2.41, "valence_top_at": "Γ", "conduction_bottom_at": "near k = (0, 0.92, 0)", "valence_spin_splitting_meV": 0, "valence_spin_splitting_coefficient_α_eV_Å": 0, "conduction_spin_splitting_meV": 0, "conduction_spin_splitting_coefficient_α_eV_Å": 0}, "ground_state": {"method": "r²SCAN", "program": "dft", "energy_above_hull_meV_per_atom": 45, "magnetic_order": "none"}, "notes_on_the_results": {"notes": ["Without the coupling, the valence edge at Γ has three levels within 204 meV. With it, the second pair of levels there lies 148 meV lower than the first, and the third 261 meV lower. The closest fit to one threefold level has a split-off energy of 134 meV. That doesn't count as a value, since without the coupling another level lies only 157 meV beyond them, and may be among those pairs.", "Without the coupling, the conduction edge isn't a threefold level that lies clear of the other bands, so it gets no split-off energy.", "The remaining notes are on the crystal's structure and ground state.", "The crystal lies 45 meV per atom above another structure of this formula, one from our own calculations in space group P4_2/nmc."]}, "run_times": {"this_property": ["r²SCAN+SOC single point with band energies (18 atoms, 32 k-points, with a search for the band edges over many further k-points): 27 s on 16 vCPUs (Intel Xeon)."]}}